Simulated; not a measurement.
{"material": "amorphous Si₇₃Zr₂₀Ca₇ oxynitride with 42% N", "family": "silicate glasses and oxynitrides", "design": {"base": "Si", "second": "Ca", "second_percent": 7, "third": "Zr", "third_percent": 20, "fourth": null, "fourth_percent": 0, "nitrogen": 42}, "nominal_atomic_percent": {"Ca": 2.7, "N": 25.82, "O": 35.65, "Si": 28.13, "Zr": 7.71}, "method": "One cell of this glass, which learned potentials quenched from the melt and DFT then relaxed. One cell's values scatter about the glass's. Springs kept the hot anions from pairing. So fast a quench leaves more disorder than a real glass has, and the composition may really crystallise or unmix. VASP then calculated the cells in r²SCAN+rVV10 at one k-point, without spin. A learned potential proposes how the ions follow a strain or a field, and directions in which it slides are pinned. That can leave one cell's modulus a fifth too high. The moduli are Voigt's averages, an upper bound. Neighbours are counted within 1.32 times the cation's usual distance to its three nearest anions, and their means are over the cations. The mean bond length averages each kind of bond's median. The formation energy is from the elements' crystals and molecules, with no correction. The electrons' responses are plain r²SCAN's. The spectrum is of independent electrons on a finer mesh, with the empty bands raised by HSE06's shift. Tauc's line is fitted where α is 30,000 to 200,000 per cm, and no gap is given where it ends well below the cells' lowest transitions. The index is at 633 nm, from ε∞ in a finite field, with that spectrum's dispersion.", "check_against_measurements": {"summary": "Against measurements on dense films and bulk glasses of oxides and oxynitrides, this method's mean error, and its root-mean-square error in a change, were: density 1% low and 5% (45 cases); Young's modulus 18% low and 21% (29 cases); index 1% high and 3% (34 cases); dielectric constant κ 3% low and 37% (76 cases); Tauc gap 13% low and 23% (31 cases, and 1 with no value). Over amorphous materials of all sorts, they were 1% high and 2% for 50 bond lengths, and 1% high and 13% for 53 coordination numbers. No formation energy or thermal conductivity was compared.", "properties": {"density": {"bar": "met", "least_change_taken_as_resolved": "12%"}, "Young's modulus": {"bar": "missed, with an error in a change of 21% (23% among films), against a bar of 11% and 64% for predicting no change", "least_change_taken_as_resolved": "26%"}, "refractive index": {"bar": "missed, with an error in a change of 4.1% among films, against a bar of 3.5% and 19% for predicting no change", "least_change_taken_as_resolved": "7%"}, "dielectric constant κ": {"bar": "missed, with an error in a change of 37% (45% among films), against a bar of 15% and 90% for predicting no change", "least_change_taken_as_resolved": "45%"}, "Tauc gap": {"bar": "missed, with an error in a change of 23%, against a bar of 9% and 39% for predicting no change", "least_change_taken_as_resolved": "26%"}, "mean bond length": {"bar": "missed, with an error in a change of 2.7% among films, against a bar of 2% and 22% for predicting no change", "least_change_taken_as_resolved": "4%"}, "mean coordination number": {"bar": "missed, with an error in a change of 13% (15% among films), against a bar of 10% and 69% for predicting no change", "least_change_taken_as_resolved": "17%"}}}, "atoms_in_the_cell": {"Ca": 2, "N": 26, "O": 37, "Si": 29, "Zr": 8}, "density_g_per_cm3": 3.332, "youngs_modulus_gpa": 117.364, "mean_coordination": 4.41, "mean_bond_length_angstrom": 1.849, "formation_energy_ev_per_atom": -2.247, "bulk_modulus_gpa": 81.783, "shear_modulus_gpa": 46.542, "failures": [], "structure_from_the_learned_potential": {"cubic_cell_side_angstrom": 10.894, "positions_angstrom": {"Ca": [[1.838, 1.554, 5.412], [5.093, 5.692, 8.65]], "N": [[5.828, 0.555, 8.532], [5.753, 1.752, 4.853], [5.498, 10.111, 6.001], [7.093, 2.537, 7.003], [6.389, 3.816, 1.939], [4.291, 2.07, 2.373], [0.331, 3.76, 1.082], [9.733, 0.017, 8.868], [7.813, 10.67, 10.741], [8.058, 2.361, 9.279], [6.992, 0.667, 2.622], [3.482, 1.073, 7.084], [2.756, 5.848, 8.43], [2.835, 5.977, 5.685], [6.346, 8.234, 4.118], [8.55, 1.806, 4.709], [7.106, 6.163, 2.421], [3.012, 4.361, 1.994], [8.772, 6.648, 5.973], [7.17, 4.274, 4.697], [5.342, 10.352, 0.615], [3.531, 8.476, 4.354], [8.851, 4.944, 0.611], [0.298, 5.834, 2.477], [7.511, 8.844, 1.466], [10.468, 8.67, 7.276]], "O": [[3.273, 3.486, 4.541], [4.668, 10.534, 3.467], [9.946, 2.089, 7.268], [3.508, 8.66, 10.59], [5.07, 3.286, 8.584], [5.636, 1.977, 10.583], [1.347, 8.319, 2.247], [5.013, 5.501, 4.004], [1.048, 1.829, 8.946], [1.549, 9.559, 8.989], [0.898, 7.549, 4.696], [5.031, 4.241, 6.18], [0.777, 0.071, 6.953], [6.203, 8.237, 10.14], [0.371, 5.732, 6.884], [1.543, 2.337, 3.193], [1.9, 5.984, 0.24], [9.038, 4.495, 7.887], [3.046, 3.816, 10.185], [8.42, 10.229, 4.579], [5.87, 6.882, 7.007], [8.146, 9.619, 7.034], [1.719, 0.192, 1.295], [3.474, 0.407, 9.923], [0.573, 4.618, 9.37], [8.734, 8.445, 9.48], [9.756, 8.017, 3.43], [2.076, 3.661, 6.933], [9.264, 3.791, 2.993], [1.485, 10.657, 4.138], [6.038, 5.144, 10.719], [5.068, 7.847, 1.687], [9.755, 4.135, 5.498], [9.887, 1.723, 0.048], [9.756, 0.532, 2.524], [4.096, 9.499, 8.227], [2.187, 8.532, 6.649]], "Si": [[0.005, 0.991, 8.074], [1.535, 5.021, 1.504], [8.513, 0.627, 3.521], [8.814, 0.896, 10.012], [10.003, 4.72, 1.907], [5.416, 1.158, 3.311], [9.254, 9.373, 8.214], [4.999, 9.269, 4.589], [2.46, 7.644, 5.302], [6.561, 7.781, 2.475], [7.668, 8.902, 10.602], [2.079, 5.137, 9.761], [3.067, 9.738, 9.448], [5.116, 0.495, 10.174], [6.352, 4.836, 3.25], [7.176, 5.071, 0.999], [1.949, 5.316, 7.06], [3.939, 4.853, 5.097], [1.075, 9.358, 7.429], [8.611, 2.908, 7.702], [0.336, 7.438, 3.115], [5.007, 8.689, 0.314], [6.301, 2.235, 8.7], [8.724, 3.439, 4.466], [6.163, 3.145, 5.643], [9.733, 5.376, 6.561], [4.638, 10.767, 7.323], [6.938, 10.507, 1.323], [3.011, 3.011, 2.996]], "Zr": [[0.404, 1.475, 1.719], [9.992, 3.72, 10.223], [4.653, 3.54, 0.77], [2.493, 9.857, 2.827], [6.74, 6.587, 5.451], [9.476, 8.494, 5.374], [2.979, 2.508, 8.333], [7.248, 0.379, 6.038]]}}, "structure_relaxed_by_dft": {"cubic_cell_side_angstrom": 10.875, "positions_angstrom": {"Ca": [[1.8, 1.593, 5.393], [5.107, 5.733, 8.674]], "N": [[5.812, 0.562, 8.5], [5.737, 1.753, 4.846], [5.474, 10.102, 5.983], [7.085, 2.559, 6.998], [6.403, 3.782, 1.941], [4.278, 2.061, 2.351], [0.339, 3.771, 1.067], [9.753, 0.007, 8.872], [7.821, 10.641, 10.727], [8.056, 2.337, 9.266], [6.979, 0.674, 2.621], [3.477, 1.118, 7.067], [2.781, 5.726, 8.379], [2.795, 5.955, 5.641], [6.326, 8.212, 4.12], [8.564, 1.803, 4.727], [7.092, 6.143, 2.423], [3.026, 4.372, 1.986], [8.72, 6.639, 5.986], [7.168, 4.273, 4.701], [5.335, 10.329, 0.61], [3.514, 8.453, 4.322], [8.842, 4.935, 0.614], [0.31, 5.849, 2.459], [7.493, 8.825, 1.467], [10.442, 8.636, 7.258]], "O": [[3.293, 3.456, 4.525], [4.664, 10.507, 3.443], [9.959, 2.1, 7.305], [3.501, 8.629, 10.569], [5.09, 3.321, 8.599], [5.661, 1.957, 10.557], [1.329, 8.343, 2.23], [5.008, 5.478, 3.996], [1.109, 1.811, 8.925], [1.533, 9.516, 8.975], [0.868, 7.57, 4.677], [5.008, 4.234, 6.178], [0.787, 0.056, 6.934], [6.198, 8.201, 10.132], [0.351, 5.765, 6.893], [1.527, 2.368, 3.17], [1.919, 5.981, 0.21], [9.011, 4.51, 7.922], [3.031, 3.769, 10.196], [8.358, 10.214, 4.599], [5.825, 6.894, 7.0], [8.116, 9.629, 7.072], [1.735, 0.211, 1.253], [3.467, 0.391, 9.907], [0.583, 4.579, 9.338], [8.737, 8.408, 9.476], [9.704, 8.003, 3.414], [1.988, 3.627, 6.843], [9.283, 3.799, 3.011], [1.5, 10.69, 4.083], [6.032, 5.125, 10.712], [5.062, 7.818, 1.69], [9.723, 4.122, 5.548], [9.887, 1.721, 0.056], [9.738, 0.498, 2.536], [4.07, 9.488, 8.201], [2.187, 8.495, 6.635]], "Si": [[0.043, 0.981, 8.075], [1.548, 5.032, 1.493], [8.495, 0.63, 3.532], [8.819, 0.888, 10.003], [9.999, 4.722, 1.903], [5.399, 1.16, 3.306], [9.254, 9.353, 8.215], [4.977, 9.247, 4.579], [2.437, 7.629, 5.273], [6.556, 7.758, 2.479], [7.667, 8.874, 10.592], [2.086, 5.093, 9.739], [3.049, 9.715, 9.434], [5.107, 0.482, 10.145], [6.35, 4.805, 3.246], [7.176, 5.049, 1.009], [1.915, 5.281, 7.011], [3.919, 4.84, 5.082], [1.068, 9.321, 7.407], [8.607, 2.912, 7.693], [0.318, 7.451, 3.092], [4.996, 8.667, 0.321], [6.299, 2.238, 8.706], [8.721, 3.439, 4.473], [6.15, 3.146, 5.638], [9.694, 5.389, 6.586], [4.603, 10.764, 7.301], [6.934, 10.495, 1.322], [3.007, 3.015, 2.974]], "Zr": [[0.398, 1.465, 1.72], [9.967, 3.72, 10.194], [4.659, 3.522, 0.758], [2.514, 9.864, 2.78], [6.685, 6.568, 5.436], [9.436, 8.466, 5.36], [2.986, 2.577, 8.281], [7.215, 0.375, 6.064]]}}, "run_times": ["melt and quench on the learned potential PET-MAD-S 1.6 (with VASP's single points, to correct its pressure), 6 runs (99 to 102 atoms): 4,587 to 8,021 s each on 4 vCPUs (AMD EPYC, Intel Xeon).", "r²SCAN+rVV10 relaxation in VASP, 6 runs (99 to 102 atoms): 227 to 681 s each on 16 vCPUs (AMD EPYC, Intel Xeon).", "r²SCAN response to a field in VASP, 4 runs (99 to 101 atoms): 1,442 to 1,978 s each on 16 vCPUs (AMD EPYC).", "r²SCAN+rVV10 force constants in VASP, 4 runs (99 to 101 atoms): 474 to 736 s each on 16 vCPUs (AMD EPYC, Intel Xeon).", "r²SCAN+rVV10 elastic constants in VASP, 6 runs (99 to 102 atoms): 564 to 1,206 s each on 16 vCPUs (AMD EPYC).", "HSE06 levels in VASP, 4 runs (99 to 101 atoms): 170 to 228 s each on 16 vCPUs (AMD EPYC).", "r²SCAN optical spectrum in VASP, 4 runs (99 to 101 atoms): 410 to 751 s each on 16 vCPUs (AMD EPYC, Intel Xeon)."]}